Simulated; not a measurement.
{"formula": "BaZn2Ge2", "space_group": "I4/mmm", "property": "plasma frequency and Fermi velocity", "method": {"name": "r²SCAN", "program": "The DFT code and BoltzTraP2 26.3.1", "known_error": "In our tests on 28 metals, its plasma frequencies missed the measured ones by 13% in the median and were mostly too high, most of all in the magnets Fe and FeSn, at 1.7 and 2.6 times the measured."}, "notes": ["BoltzTraP2 interpolated the bands from 1183 irreducible k-points. The sums over the Fermi surface are at 300 K, without spin–orbit coupling. The plasma frequency is Drude's, unscreened. All electrons are taken to have one mean free path λ, which isn't calculated. Correlations that make electrons heavier are left out."], "caution": "The crystal's structure or ground state is in some doubt; see the notes after the results.", "structure": {"cell": {"a": 4.521, "c": 10.686}, "sites": [["Ba", "2a", 0, 0, 0], ["Zn", "4e", 0, 0, 0.3791], ["Ge", "4d", 0, 0.5, 0.25]], "relaxed_in": "r²SCAN", "starting_structure": "a calculated one from the Alexandria database"}, "values": {"plasma_frequency_eV": 6.11, "rms_fermi_velocity_1e5_m_per_s": 10.1, "resistivity_times_mean_free_path_1e-16_ohm_m2": 14.2, "lowest_plasma_frequency_eV": 4.07, "highest_plasma_frequency_eV": 6.91, "resistivity_times_mean_free_path_along_best_axis_1e-16_ohm_m2": 11.8, "resistivity_times_mean_free_path_along_worst_axis_1e-16_ohm_m2": 24.0}, "ground_state": {"method": "r²SCAN", "program": "dft", "energy_above_hull_meV_per_atom": 84, "magnetic_order": "none"}, "notes_on_the_results": {"notes": ["The plasma frequency is 6.91 eV in the ab plane and 4.07 along c, with a root mean square of 6.11. On their own k-mesh, these sums have 0.31 states per eV and atom at the Fermi level.", "The resistivity times λ is 11.8 × 10⁻¹⁶ Ω m² in the ab plane and 24.0 along c, with a harmonic mean of 14.2.", "The remaining notes are on the crystal's structure and ground state.", "The crystal lies 84 meV per atom above another structure of this formula, one from the Materials Project in space group I4/mmm too but with its atoms arranged differently."]}, "run_times": {"this_property": ["r²SCAN single point with band energies, 6 runs (5 atoms, 400 k-points): from 10 s (bands at 66 k-points) to 22 s (bands at 320 k-points) on 4 vCPUs (AMD EPYC), summing to 1.7 min.", "r²SCAN single point with band energies (5 atoms, 400 k-points, bands at 1,183 k-points): 13 s on 16 vCPUs (AMD EPYC).", "BoltzTraP2, band interpolation and Boltzmann transport, 4 runs (5 atoms, 4 bands): from 9 s (66 irreducible k-points) to 16 s (1,183 irreducible k-points) on 4 vCPUs (AMD EPYC), summing to 46 s.", "Together these used 13 vCPU-minutes."]}}